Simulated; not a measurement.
{"formula": "Rb2RaU2O7", "space_group": "I4/mmm", "property": "band gap", "method": {"name": "HSE06, without phonons or spin–orbit coupling", "program": "dft", "known_error": "We have no test on such magnets, and in our tests on four magnetic dioxides of actinides HSE06 missed the measured gap by 0.3 eV on average."}, "notes": ["Whether the gap is direct is judged in the zone of the magnetic cell, which is twice as large as the crystal's primitive cell and folds its bands.", "Spin–orbit coupling, which is left out, splits a partly filled f shell, and may change this gap markedly.", "The remaining notes are on the crystal's structure and ground state.", "Nearly all the compounds of Ra from which the hull is built are copies of like elements' compounds, so a missing competing phase is likelier than usual.", "The ground state's moments on uranium are the spins alone, without the orbital moments that spin–orbit coupling brings. The real moments on uranium, and their order, may be quite different, or they may vanish.", "r²SCAN+U can choose the wrong magnetic order, or give one to a crystal that really has none."], "structure": {"cell": {"a": 4.405, "c": 22.892}, "sites": [["Rb", "4e", 0, 0, 0.1926], ["Ra", "2a", 0, 0, 0], ["U", "4e", 0, 0, 0.4029], ["O", "2b", 0, 0, 0.5], ["O", "4e", 0, 0, 0.3168], ["O", "8g", 0, 0.5, 0.0891]], "relaxed_in": "r²SCAN+U (U = 1 eV on uranium)", "starting_structure": "a guess, made by putting other elements into another crystal's structure, with its cell estimated from like compounds, by learned potentials and a fit to DFT's volumes"}, "values": {"band_gap_eV": 3.76, "gap_type": "indirect, but nearly direct", "least_direct_gap_eV": 3.78, "band_gap_with_spin_orbit_eV": null, "sizes_of_the_largest_moments_within_atomic_spheres_μB": {"U": 0.83}}, "ground_state": {"method": "r²SCAN+U", "program": "dft", "energy_above_hull_meV_per_atom": 0, "band_gap_eV": 2.44, "band_gap_with_spin_orbit_eV": 2.01, "magnetic_order": "antiferromagnetic"}, "notes_on_the_results": {"notes": ["HSE06 with spin–orbit coupling isn't set up here for magnets. The change that the coupling makes in r²SCAN+U would leave a gap of 3.33 eV, but what it does to this partly filled shell there needn't hold in HSE06."]}, "run_times": {"this_property": ["HSE06 single point with band energies, 2 runs (24 atoms, 15 k-points, bands at 2 k-points, spin-polarised): 4.0 to 5.2 min each on 32 vCPUs (Intel Xeon).", "PBEsol+U single point, 2 runs (24 atoms, 9 k-points, spin-polarised): 40 s each on 4 vCPUs (Intel Xeon).", "PBEsol+U search for the lowest filling of the orbitals (24 atoms, 9 k-points, spin-polarised, light settings): 36 s on 4 vCPUs (Intel Xeon).", "Together these used 5.0 vCPU-hours."]}}